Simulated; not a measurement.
{"formula": "Rb2NaBiF6", "space_group": "Fm-3m", "property": "refractive index and optical absorption", "method": {"name": "r²SCAN with spin–orbit coupling, by independent particles, with the shift that would give HSE06's gap without the coupling, and without excitons, local fields or phonons", "program": "dft", "known_error": "In our tests it missed 15 measured gaps of compounds of Tl, Pb or Bi by 0.4 eV on average, mostly too low, and eight refractive indices were 4% too high."}, "notes": ["Each transition is smeared by 0.1 eV, which limits how well an onset is placed.", "The remaining notes are on the crystal's structure and ground state.", "Without spin–orbit coupling, the gap in r²SCAN of a compound of Pb, Bi or Po can be far wider than the real one, as it is in PbTe and Bi₂Te₃.", "With spin–orbit coupling a gap in r²SCAN is usually too narrow, so it needn't be nearer the real one than the gap without."], "structure": {"cell": {"a": 8.983}, "sites": [["Rb", "8c", 0.25, 0.25, 0.25], ["Na", "4a", 0, 0, 0], ["Bi", "4b", 0.5, 0.5, 0.5], ["F", "24e", 0.2496, 0, 0]], "relaxed_in": "r²SCAN", "starting_structure": "a measured one from the Crystallography Open Database"}, "values": {"refractive_index_at_long_wavelengths": 1.55, "electronic_permittivity": 2.41, "refractive_index_at_589_nm": 1.57, "abbe_number": 38, "onset_of_direct_absorption_at_1_per_μm_eV": 5.56, "onset_above_band_gap_eV": 0.23, "onset_of_direct_absorption_at_10_per_μm_eV": 5.56, "direct_absorption_at_589_nm_per_μm": 0, "efficiency_of_an_ideal_solar_cell_0.5_μm_thick_by_direct_absorption_percent": 0.0}, "ground_state": {"method": "r²SCAN", "program": "dft", "energy_above_hull_meV_per_atom": 16, "magnetic_order": "none"}, "notes_on_the_results": {"notes": ["Every transition is moved up by 0.88 eV, which without the coupling would make the least direct gap 6.49 eV, as in HSE06. The coupling narrows r²SCAN's least direct gap by 0.93 eV, to 4.68 eV, which the shift makes 5.56 eV. It narrows r²SCAN's band gap by 1.07 eV, and the same change turns the 6.41 eV in HSE06 into 5.34 eV.", "Up to 13 eV, the mean ε₂, smoothed, has 5 peaks, of which the lowest in energy and the most prominent are 3.7 at 5.7 eV, 2.6 at 7.3 eV, 3.4 at 7.7 eV and 2.1 at 9.7 eV.", "Without the coupling, by the same functional and shift, absorption would reach 1 per μm at 6.49 eV, which is 0.08 eV above its band gap of 6.41 eV; the index at 589 nm would be 1.56; the Abbe number would be 46.9; a film's efficiency would be 0.0%."]}, "run_times": {"this_property": ["r²SCAN single point (10 atoms, 4×4×4 k-mesh): 5 s on 4 vCPUs (AMD EPYC).", "HSE06 single point with band energies (10 atoms, 3×3×3 k-mesh, bands at 3 k-points): 8 s on 16 vCPUs (Intel Xeon).", "r²SCAN+SOC single point with band energies (10 atoms, 4×4×4 k-mesh, with a search for the band edges over many further k-points): 6 s on 16 vCPUs (AMD EPYC).", "r²SCAN+SOC single point with independent-particle optics (10 atoms, 5×5×5 k-mesh, 30×30×30 k-mesh for the optics, 78 empty bands): 24 min on 16 vCPUs (AMD EPYC).", "r²SCAN single point with independent-particle optics (10 atoms, 5×5×5 k-mesh, 30×30×30 k-mesh for the optics, 39 empty bands): 93 s on 16 vCPUs (AMD EPYC).", "r²SCAN single point with independent-particle optics (10 atoms, 5×5×5 k-mesh, 39 empty bands): 36 s on 4 vCPUs (AMD EPYC).", "Together these used 6.9 vCPU-hours."]}}